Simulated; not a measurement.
{"formula": "Zr8C2O", "space_group": "C2/m", "property": "plasma frequency and Fermi velocity", "method": {"name": "r²SCAN", "program": "The DFT code and BoltzTraP2 26.3.1", "known_error": "In our tests on 28 metals, its plasma frequencies missed the measured ones by 13% in the median and were mostly too high, most of all in the magnets Fe and FeSn, at 1.7 and 2.6 times the measured."}, "notes": ["BoltzTraP2 interpolated the bands from 2038 irreducible k-points. The sums over the Fermi surface are at 300 K, without spin–orbit coupling. The plasma frequency is Drude's, unscreened. All electrons are taken to have one mean free path λ, which isn't calculated. Correlations that make electrons heavier are left out."], "structure": {"cell": {"a": 10.444, "b": 7.742, "c": 4.939, "beta": 90.83}, "sites": [["Zr", "4i", 0.1753, 0, 0.7391], ["Zr", "4i", 0.3918, 0, 0.2471], ["Zr", "8j", 0.1038, 0.2113, 0.2408], ["C", "4i", 0.3864, 0, 0.7444], ["O", "2a", 0, 0, 0]], "relaxed_in": "r²SCAN", "starting_structure": "a calculated one from the Alexandria database"}, "values": {"plasma_frequency_eV": 2.39, "rms_fermi_velocity_1e5_m_per_s": 2.96, "resistivity_times_mean_free_path_1e-16_ohm_m2": 26.9, "lowest_plasma_frequency_eV": 1.98, "highest_plasma_frequency_eV": 2.69, "resistivity_times_mean_free_path_along_best_axis_1e-16_ohm_m2": 22.7, "resistivity_times_mean_free_path_along_worst_axis_1e-16_ohm_m2": 34.9}, "ground_state": {"method": "r²SCAN", "program": "dft", "energy_above_hull_meV_per_atom": 62, "magnetic_order": "none"}, "notes_on_the_results": {"notes": ["The plasma frequency is 2.69 eV at 24° from [10−1], 2.45 at 15° from [101] and 1.98 along b, with a root mean square of 2.39. On their own k-mesh, these sums have 0.45 states per eV and atom at the Fermi level.", "The resistivity times λ is 22.7 × 10⁻¹⁶ Ω m² at 21° from [10−1], 25.8 at 19° from [101] and 34.9 along b, with a harmonic mean of 26.9."]}, "run_times": {"this_property": ["r²SCAN single point with band energies, 8 runs (11 atoms, 240 k-points): from 14 s (bands at 109 k-points) to 30 s (bands at 1,019 k-points) on 16 vCPUs (AMD EPYC), summing to 2.8 min.", "BoltzTraP2, band interpolation and Boltzmann transport, 4 runs (11 atoms, 7 bands): from 2 s (109 irreducible k-points) to 21 s (2,038 irreducible k-points) on 4 vCPUs (AMD EPYC), summing to 29 s.", "Together these used 46 vCPU-minutes."]}}